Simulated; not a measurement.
{"formula": "Cr3TeI7", "space_group": "P3m1", "property": "electric field gradients and quadrupole couplings", "method": {"name": "r²SCAN+U+rVV10 (U = 1 eV on Cr)", "program": "dft", "known_error": "In our tests on 74 crystals, none a known magnet or with a U, 83 quadrupole couplings lay typically 10% from the measured ones, but small ones can be far off, and in four salts with nearly degenerate d orbitals Fe's Mössbauer splittings were mostly 1.6 to 3 times too large."}, "notes": ["The gradients are for atoms at rest. Vzz is the tensor's principal value of largest size. A coupling is the size of eQVzz/h, for the isotope's tabulated quadrupole moment Q (Stone, IAEA, INDC(NDS)-0833, 2021). A site's number counts its element's sites in the structure's order.", "Spin–orbit coupling is left out, which can move the gradients at and beside Te and I. In our tests it moved some heavy elements' by next to nothing, and Bi's in Bi₂Se₃ by over half.", "The gradients are those of the magnetic state, whose order, uneven filling of the orbitals or slight distortion can give a site a gradient or an asymmetry that the structure's symmetry forbids. Where it makes a site's atoms differ, the largest is given. An NQR line leaves out the hyperfine field of that order, which would split it.", "The remaining notes are on the crystal's structure and ground state.", "In our tests on five chlorides and bromides, the gap in r²SCAN with a U was up to 1.5 eV too narrow.", "With spin–orbit coupling a gap in r²SCAN+U+rVV10 is usually too narrow, so it needn't be nearer the real one than the gap without.", "r²SCAN+U+rVV10 can choose the wrong magnetic order, or give one to a crystal that really has none."], "structure": {"cell": {"a": 7.957, "c": 6.552}, "sites": [["Cr", "3d", 0.165, 0.835, 0], ["Te", "1a", 0, 0, 0.2286], ["I", "1b", "1/3", "2/3", 0.7512], ["I", "3d", 0.4967, 0.5033, 0.2355], ["I", "3d", 0.8376, 0.1624, 0.7608]], "relaxed_in": "r²SCAN+U+rVV10 (U = 1 eV on Cr)", "starting_structure": "a calculated one, made by putting other elements into a structure from the Materials Project or the Crystallography Open Database and relaxing it with the learned potential PET-OMat"}, "values": {"sites": {"Cr": {"Vzz_1e21_V_per_m2": -1.35, "asymmetry": 0.07, "isotope": "53Cr", "quadrupole_coupling_size_MHz": 4.89, "highest_NQR_line_MHz": 2.45}, "Te": {"Vzz_1e21_V_per_m2": -6.53, "asymmetry": 0.0}, "I1": {"Vzz_1e21_V_per_m2": -4.73, "asymmetry": 0.0, "Vzz_axis": "along c", "isotope": "127I", "quadrupole_coupling_size_MHz": 78.7, "highest_NQR_line_MHz": 23.6}, "I2": {"Vzz_1e21_V_per_m2": -46.3, "asymmetry": 0.31, "Vzz_axis": "at 90° to its shortest bond (to Cr)", "isotope": "127I", "quadrupole_coupling_size_MHz": 771, "highest_NQR_line_MHz": 227}, "I3": {"Vzz_1e21_V_per_m2": -45.8, "asymmetry": 0.06, "Vzz_axis": "at 90° to its shortest bond (to Cr)", "isotope": "127I", "quadrupole_coupling_size_MHz": 762, "highest_NQR_line_MHz": 228}}}, "ground_state": {"method": "r²SCAN+U+rVV10", "program": "dft", "energy_above_hull_meV_per_atom": 14, "magnetic_order": "ferromagnetic"}, "notes_on_the_results": {"notes": ["By Löwdin's projections, I1's p orbital along the axis of Vzz holds 1.77 electrons, and the two across it 1.75 each on average; I2's p orbital along the axis of Vzz holds 1.94 electrons, and the two across it 1.67 each on average; I3's p orbital along the axis of Vzz holds 1.94 electrons, and the two across it 1.67 each on average. These counts move charge from anions to cations, so they compare only between sites with like neighbours, and to about 0.03 electron. In our tests such counts followed large changes of a gradient, but not always those of about 10%."]}, "run_times": {"this_property": ["r²SCAN+U+rVV10 single point with electric field gradients (11 atoms, 144 k-points, spin-polarised): 21 s on 16 vCPUs (AMD EPYC).", "r²SCAN+U+rVV10 single point (11 atoms, 144 k-points, spin-polarised): 90 s on 16 vCPUs (Intel Xeon).", "Together these used 30 vCPU-minutes."]}}